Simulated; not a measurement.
{"formula": "ScPO4·2H2O", "space_group": "P2_1/c", "property": "orbital make-up of the electronic states", "method": {"name": "r²SCAN, with Löwdin's projections of the states", "program": "our DFT code", "known_error": "In our tests on 61 crystals, our DFT code and VASP agreed within 0.05 eV on a centre and 1 point on a share nine times in ten, but another choice of orbitals often changes a share by 10 to 60% of itself, and typically moves a centre by 0.1 eV, or by 0.3 for an early metal's d and 0.7 for a metal's p."}, "notes": ["Our DFT code projects the states on free atoms' orbitals, made orthogonal by Löwdin's method, and our own script averages over energy, so counts and shares are approximate.", "A shell's centre is the mean energy of the middle 80% of its filled states, over all its element's atoms, and its marks are the means around their 10% and 90% points. Its count includes its share of the bonds, so a formally empty shell has one too.", "What a shell has below the lowest energy that is counted, as in the 2s bands of N, O and F, is left out, so its count can be short.", "Energies are from the valence-band top, and states are counted down to −12 eV. A shell may have gaps between its marks, so its centre is a mean and needn't be a level. Weight in a distant band can pull a mark far out, and the centre too.", "The shares of the highest filled and the lowest empty state are means over any states that are degenerate with them. Those within 0.3 eV can differ, since a flatter band nearby can outweigh that state.", "The rest of the states lies in shells that aren't named, such as most elements' outer s, or in no orbital, as between the atoms. Most metals' empty p shells aren't projected on, so their neighbours' counts and shares take in part of that weight.", "The d shell of Sc is wide enough to take in part of the neighbours' states, so its weight in the filled states can be too high.", "The remaining notes are on the crystal's structure and ground state.", "The gap in r²SCAN is typically 20 to 30% too narrow, by our tests."], "values": {"filled_shells": {"Sc 3d": {"electrons_per_atom": 1.1, "centre_eV": -3.11, "lower_mark_eV": -6.2, "upper_mark_eV": -0.7}, "H 1s": {"electrons_per_atom": 0.3, "centre_eV": -6.63, "lower_mark_eV": -7.5, "upper_mark_eV": -4.0}, "P 3p": {"electrons_per_atom": 1.0, "centre_eV": -4.67, "lower_mark_eV": -5.4, "upper_mark_eV": -2.4}, "O 2p": {"electrons_per_atom": 5.0, "centre_eV": -2.73, "lower_mark_eV": -6.5, "upper_mark_eV": -0.4}}, "shares_within_0.3_eV_of_the_valence_band_top_percent": {"O 2p": 97, "Sc 3d": 1, "the rest": 1}, "shares_within_0.3_eV_of_the_conduction_band_bottom_percent": {"Sc 3d": 89, "O 2p": 6, "P 3p": 2, "H 1s": 1, "the rest": 3}, "shares_of_the_highest_filled_state_percent": {"O 2p": 98, "Sc 3d": 1, "the rest": 1}, "shares_of_the_lowest_empty_state_percent": {"Sc 3d": 89, "O 2p": 4, "P 3p": 3, "H 1s": 1, "the rest": 3}}, "structure": {"cell": {"a": 5.423, "b": 10.295, "c": 10.239, "beta": 119.6}, "sites": [["Sc", "4e", 0.1201, 0.1733, 0.2047], ["H", "4e", 0.0959, 0.0435, 0.7543], ["H", "4e", 0.3607, 0.1616, 0.5248], ["H", "4e", 0.3599, 0.5454, 0.2899], ["H", "4e", 0.412, 0.6897, 0.0226], ["P", "4e", 0.269, 0.6457, 0.6792], ["O", "4e", 0.0783, 0.6777, 0.747], ["O", "4e", 0.1454, 0.7046, 0.5212], ["O", "4e", 0.1601, 0.5475, 0.2639], ["O", "4e", 0.2935, 0.497, 0.6735], ["O", "4e", 0.4023, 0.1495, 0.4432], ["O", "4e", 0.4347, 0.2046, 0.7188]], "relaxed_in": "r²SCAN", "starting_structure": "a measured one from the Crystallography Open Database"}, "ground_state": {"method": "r²SCAN", "program": "our DFT code", "energy_above_hull_meV_per_atom": 3, "magnetic_order": "none"}, "run_times": {"this_property": ["Our DFT code, r²SCAN single point with density of states (48 atoms, 45 k-points, 420-point k-mesh for the density of states): 69 s on 16 vCPUs (AMD EPYC)."]}}